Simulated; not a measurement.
{"formula": "ZrSnS3", "space_group": "P2_1/m", "property": "spin–orbit splittings at the band edges", "method": {"name": "r²SCAN with spin–orbit coupling", "program": "dft", "known_error": "In our tests on 11 semiconductors with no atom heavier than tellurium, r²SCAN's split-off energies were typically 5% under the measured ones (in Carrier and Wei, arXiv:cond-mat/0403409), while its gaps are usually too narrow, and its spin splittings have had only one test against measurement (Sakano et al., arXiv:1205.3005)."}, "notes": ["The bands, and so the gap, were made self-consistent with spin–orbit coupling, with no atom moved.", "The crystal has an inversion, which with time reversal keeps every level twofold, so no band's spins are split.", "Coordinates of k are in the reciprocal axes of the conventional cell."], "caution": "The crystal's structure or ground state is in some doubt; see the notes after the results.", "values": {"r²SCAN_gap_without_the_coupling_eV": 0.29, "r²SCAN_gap_with_the_coupling_eV": 0.29, "valence_top_at": "zone-boundary point k = (0.5, 0, 0)", "conduction_bottom_at": "Γ", "valence_spin_splitting_meV": 0, "valence_spin_splitting_coefficient_α_eV_Å": 0, "conduction_spin_splitting_meV": 0, "conduction_spin_splitting_coefficient_α_eV_Å": 0}, "measured": ["Measured on ZrSnS3 (Pnma): band gap 1.21 eV (powder, optical measurement).", "Measured on ZrSnS3 (Pnma): band gap 1.16 eV (powder, optical measurement)."], "structure": {"cell": {"a": 7.215, "b": 3.723, "c": 8.948, "beta": 92.67}, "sites": [["Zr", "2e", 0.0651, 0.25, 0.1909], ["Sn", "2e", 0.4548, 0.25, 0.8016], ["S", "2e", 0.0917, 0.25, 0.6732], ["S", "2e", 0.3743, 0.25, 0.3418], ["S", "2e", 0.7973, 0.25, 0.9804]], "relaxed_in": "r²SCAN+rVV10", "starting_structure": "a calculated one from the Alexandria database"}, "ground_state": {"method": "r²SCAN+rVV10", "program": "dft", "energy_above_hull_meV_per_atom": 80, "magnetic_order": "none"}, "notes_on_the_results": {"notes": ["Without the coupling, neither edge is a threefold level that lies clear of the other bands, so no split-off energy is given.", "The remaining notes are on the crystal's structure and ground state.", "The crystal lies 80 meV per atom above another structure of this formula, a measured one (COD 2001131) in space group Pnma.", "In r²SCAN+rVV10, a gap as narrow as this crystal's is often half the real one, or less."]}, "run_times": {"this_property": ["r²SCAN single point, 2 runs (10 atoms): 8 s (40 k-points) and 14 s (150 k-points) on 4 vCPUs (AMD EPYC).", "r²SCAN single point with band energies (10 atoms, 108 k-points, bands at 162 k-points): 10 s on 16 vCPUs (Intel Xeon).", "r²SCAN single point with band energies (10 atoms, 108 k-points, bands at 10 k-points): 9 s on 4 vCPUs (AMD EPYC).", "r²SCAN+SOC single point with band energies (10 atoms, 72 k-points, with a search for the band edges over many further k-points): 15 s on 16 vCPUs (AMD EPYC).", "Together these used 8.7 vCPU-minutes."]}}